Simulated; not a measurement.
{"formula": "NaMnGeF5", "space_group": "C2/c", "property": "refractive index and optical absorption", "method": {"name": "r²SCAN+U by independent particles, moved to HSE06's gap, without excitons, local fields, phonons or spin–orbit coupling", "program": "dft", "known_error": "We have no test on magnets, and in our tests on 54 other crystals with direct gaps over 1.2 eV, it missed the refractive index measured below the gap by 3% on average."}, "notes": ["In a magnet one shift for all transitions is crude, and those within an ion's own shell, which colour many such crystals, are missing.", "The onsets share the error of HSE06's gap. We have no test on such salts of divalent manganese, and in our tests on ten ionic halides without moments, to which it gave 4 to 6 eV, HSE06 was 1.1 to 2.6 eV narrower than the measured band gap.", "Coordinates of k are in the reciprocal axes of the conventional cell.", "The remaining notes are on the crystal's structure and ground state.", "In our tests on five chlorides and bromides, the gap in r²SCAN with a U was up to 1.5 eV too narrow. We have tested no fluoride, whose gap may be several eV too narrow.", "r²SCAN+U can choose the wrong magnetic order, or give one to a crystal that really has none."], "structure": {"cell": {"a": 7.931, "b": 8.619, "c": 7.951, "beta": 115.96}, "sites": [["Na", "4e", 0, 0.0568, 0.25], ["Mn", "4c", 0.25, 0.25, 0], ["Ge", "4e", 0, 0.4567, 0.25], ["F", "4e", 0, 0.7917, 0.25], ["F", "8f", 0.0768, 0.2912, 0.1415], ["F", "8f", 0.2217, 0.0045, 0.0309]], "relaxed_in": "r²SCAN+U (U = 1.7 eV on Mn)", "starting_structure": "a calculated one from the Alexandria database"}, "values": {"refractive_index_at_long_wavelengths": 1.55, "electronic_permittivity": 2.39, "refractive_index_at_589_nm": 1.57, "refractive_index_at_589_nm_by_polarisation": {"along b": 1.55, "at 8° from a": 1.58, "nearly perpendicular to the ab plane": 1.59}, "birefringence_at_long_wavelengths": 0.037, "birefringence_at_589_nm": 0.045, "abbe_number": 31, "onset_of_direct_absorption_at_1_per_μm_eV": 4.9, "onset_above_band_gap_eV": 0.01, "onset_of_direct_absorption_at_10_per_μm_eV": 4.92, "direct_absorption_at_589_nm_per_μm": 0, "efficiency_of_an_ideal_solar_cell_0.5_μm_thick_by_direct_absorption_percent": 0.0}, "ground_state": {"method": "r²SCAN+U", "program": "dft", "energy_above_hull_meV_per_atom": 172, "magnetic_order": "antiferromagnetic"}, "notes_on_the_results": {"notes": ["Every transition is moved up by 0.97 eV, which makes the least direct gap 4.90 eV, as in HSE06. That is also its band gap, to within 0.02 eV.", "The transition across r²SCAN+U's least direct gap, at the zone-boundary point k = (0.5, 0.5, 0), is weak: its Kane energy 2|p|²/m is 0.25 eV, as a mean over polarisations. The first transition at that point whose mean Kane energy is 1 eV or more lies 1.11 eV higher. But absorption is strong just above that gap, so the transition across the least direct gap doesn't describe the edge.", "Some polarisation reaches 1 per μm at 4.90 eV, and at 5.58 eV all of them do, a spread of 0.68 eV. The first polarisation lies at 5° from c and the last along b, 90° apart.", "Up to 12 eV, the mean ε₂, smoothed by 0.1 eV, has peaks of 1.2 at 5.1 eV, 1.5 at 6.6 eV, 2.2 at 7.6 eV and 1.9 at 10.9 eV."]}, "run_times": {"this_property": ["HSE06 single point with band energies (16 atoms, 30 k-points, bands at 7 k-points, spin-polarised): 83 s on 16 vCPUs (Intel Xeon).", "r²SCAN+U single point with independent-particle optics (16 atoms, 144 k-points, 72-point k-mesh for the optics, 135 bands, k·p interpolation between the k-points, spin-polarised): 67 s on 16 vCPUs (Intel Xeon).", "r²SCAN+U single point with independent-particle optics (16 atoms, 144 k-points, 1 k-point for the optics, 39 empty bands, spin-polarised): 63 s on 16 vCPUs (Intel Xeon).", "Together these used 57 vCPU-minutes."]}}